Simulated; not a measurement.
{"formula": "Ca2Mg3Au2Al", "space_group": "Cm", "property": "Bader charges", "method": {"name": "r²SCAN, with Bader's analysis of the density", "program": "our DFT code", "known_error": "In our tests on over 100 crystals, our DFT code's and VASP's mean charges of an element differed by 0.01 e in the median, and by about 0.3 e at most, in perchlorates, where our DFT code's match a calculation with all the electrons."}, "notes": ["Sites are numbered by element in the order of the structure's list, and are given only where an element's atoms differ by 0.05 e or more.", "A Bader charge is not an oxidation state: in a salt it's usually smaller, and in an alloy it also counts how the atoms share the space.", "Our own script averages the atoms' charges, and gives any maximum of the density on a bond between two like atoms of a non-metal or metalloid to those atoms.", "Electrons between the atoms, as in an electride, count as an atom's unless the density has a maximum there.", "The values leave out spin–orbit coupling."], "structure": {"cell": {"a": 10.604, "b": 4.336, "c": 7.965, "beta": 91.15}, "sites": [["Ca", "2a", 0, 0, 0], ["Ca", "2a", 0.1185, 0, 0.5169], ["Mg", "2a", 0.403, 0, 0.3094], ["Mg", "2a", 0.4097, 0, 0.7013], ["Mg", "2a", 0.7122, 0, 0.196], ["Au", "2a", 0.2806, 0, 0.9929], ["Au", "2a", 0.829, 0, 0.5146], ["Al", "2a", 0.7147, 0, 0.8127]], "relaxed_in": "r²SCAN", "starting_structure": "a calculated one from the Open Quantum Materials Database"}, "values": {"mean_charges_e": {"Ca": 1.35, "Mg": 1.1, "Au": -3.16, "Al": 0.33}, "charges_of_unlike_sites_e": {"Mg1": 1.0, "Mg2": 1.3, "Mg3": 1.0, "Au1": -3.12, "Au2": -3.2}, "mean_basin_volumes_Å3": {"Ca": 15.5, "Mg": 12.7, "Au": 45.6, "Al": 22.8}}, "ground_state": {"method": "r²SCAN", "program": "our DFT code", "energy_above_hull_meV_per_atom": 17, "magnetic_order": "none"}, "run_times": {"this_property": ["Our DFT code, r²SCAN single point with Bader charges (8 atoms, 540 k-points): 18 s on 16 vCPUs (AMD EPYC)."]}}